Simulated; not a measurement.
{"formula": "PbFeGe3O7(OH)2·H2O", "space_group": "P2_1/m", "property": "lattice thermal conductivity", "of": {"temperature_K": 300}, "method": {"name": "the phonons' Boltzmann equation with three-phonon, four-phonon and isotope scattering but none by spins, and wave-like tunnelling between branches, on forces from r²SCAN+U", "program": "The DFT code, and phono3py 4.13, with our own scripts for the force constants, the four-phonon rates and the isotopes' scattering", "known_error": "In our test of r²SCAN near 300 K on 44 crystals that are bonded in three dimensions, it lay typically 13% above single crystals' measured values and 50% above polycrystals', and one in ten was off by a factor of 2. None of those was a metal or a magnet, or held hydrogen. Our first tests had four-phonon rates from the quartic constants alone. With this record's method, on r²SCAN's or r²SCAN+rVV10's forces from the DFT code, 68 crystals' conductivities near 300 K lay a median of 12% above their measured values, and missed them by a factor of 1.3 on average. Most of those have no molecular ion."}, "notes": ["The conductivity is a mean over directions, for the perfect lattice as it is at 0 K, whether or not that survives to this temperature.", "The force constants were fitted to the forces in 36 randomly displaced supercells, with Born charges found by perturbation theory with PBEsol+U, on the crystal as relaxed in that, with a U of 3.5 eV on Fe.", "The forces are those of the antiferromagnetic state that was calculated, at 0 K. Heat that the spins carry is left out, and so is their scattering of phonons. That scattering would lower the lattice's part, above all where the spins are disordered. In our test at 300 K, MnF₂, MnO and MnTe, and NiO and Fe₂O₃ with a U, came out at 0.7 to 1.4 times their measured conductivities, but Cr₂O₃ at 3.4 times.", "The strongest bonds set the cubic forces' share, which says little of a loosely held atom.", "The carriers' medians are weighted by the heat that each mode carries, and that of the free path needn't be the product of the other two. These medians follow whichever modes still carry the heat, so more scattering can raise them.", "Branches are counted from the lowest at each wavevector.", "The phonons' mesh has 147 wavevectors, and a listed mode's share of the heat is that of all its equivalent wavevectors together. The modes nearest Γ also stand for the longer waves that the mesh misses, so their shares, and those of the lowest frequencies, depend on the mesh.", "Tunnelling between branches is in the conductivity, and is left out of the shares of the heat and of the medians.", "Hydrogen's zero-point motion is large, and its effect on the force constants is left out. In our test, r²SCAN gave LiH 1.5 times its measured conductivity, and NaH 3 times a pressed pellet's.", "An element's sites are numbered in the order in which the structure lists them.", "The heat capacity and the diffusivity too are the vibrations' alone.", "Wavevectors q are in the reciprocal axes of the conventional cell.", "The vibrations are calculated without spin–orbit coupling, which can shift them with such heavy atoms.", "The remaining notes are on the crystal's structure and ground state.", "In our tests on oxides, the gap in r²SCAN with a U missed measured ones by 0.5 eV on average, and was about as often too wide as too narrow.", "With spin–orbit coupling a gap in r²SCAN+U is usually too narrow, so it needn't be nearer the real one than the gap without.", "r²SCAN+U can choose the wrong magnetic order, or give one to a crystal that really has none."], "caution": "The crystal's structure or ground state is in some doubt; see the notes after the results.", "values": {"conductivity_W_per_m_K": 2.4, "conductivity_by_axis_W_per_m_K": {"a": 2.6, "b": 2.6, "c": 1.9}, "principal_conductivities_W_per_m_K": [1.9, 2.6, 2.6], "isotopically_pure_conductivity_W_per_m_K": 2.4, "conductivity_in_100_nm_grains_W_per_m_K": 1.9, "conductivity_by_axis_within_one_100_nm_grain_W_per_m_K": {"a": 2.1, "b": 2.0, "c": 1.5}, "frequency_below_which_heat_is_carried_in_100_nm_grains_cm-1": {"50%": 66, "90%": 303}, "percent_of_heat_by_the_lowest_three_branches_in_100_nm_grains": 40, "lattice_thermal_diffusivity_mm2_per_s": 0.93, "isochoric_heat_capacity_MJ_per_m3_K": 2.53, "heat_carriers": {"median_free_path_nm": 21, "median_speed_km_per_s": 2.3, "median_lifetime_ps": 8.8, "percent_of_heat_capacity_that_carries_half_the_heat": 0.5}, "frequency_below_which_heat_is_carried_cm-1": {"50%": 49, "90%": 233}, "percent_of_heat_by_frequency_cm-1": {"0 to 50": 53, "50 to 100": 20, "100 to 150": 10, "150 to 200": 4, "200 to 250": 2, "250 to 300": 2, "300 to 350": 2, "350 to 400": 2, "over 400": 4}, "percent_of_heat_by_branch": {"1": 25, "2": 20, "3": 7, "4": 2, "5": 7, "6": 1, "7 to 114": 38}, "modes_that_carry_the_most_heat": [{"branch": 1, "at": "q = (0, 1/3, 0)", "equivalent_wavevectors": 2, "frequency_cm-1": 23, "speed_km_per_s": 2.8, "lifetime_ps": 48, "percent_of_heat": 5.2}, {"branch": 2, "at": "q = (0, 1/3, 0)", "equivalent_wavevectors": 2, "frequency_cm-1": 24, "speed_km_per_s": 2.8, "lifetime_ps": 40, "percent_of_heat": 4.2}, {"branch": 1, "at": "q = (0, 1/3, 1/7)", "equivalent_wavevectors": 4, "frequency_cm-1": 31, "speed_km_per_s": 2.5, "lifetime_ps": 27, "percent_of_heat": 3.9}, {"branch": 3, "at": "q = (0, 0, 1/7)", "equivalent_wavevectors": 2, "frequency_cm-1": 42, "speed_km_per_s": 4.4, "lifetime_ps": 14, "percent_of_heat": 3.6}, {"branch": 2, "at": "q = (1/7, 0, −1/7)", "equivalent_wavevectors": 2, "frequency_cm-1": 29, "speed_km_per_s": 2.7, "lifetime_ps": 34, "percent_of_heat": 3.4}, {"branch": 1, "at": "q = (1/7, 0, 0)", "equivalent_wavevectors": 2, "frequency_cm-1": 28, "speed_km_per_s": 2.7, "lifetime_ps": 30, "percent_of_heat": 3.1}, {"branch": 5, "at": "q = (0, 1/3, 0)", "equivalent_wavevectors": 2, "frequency_cm-1": 50, "speed_km_per_s": 3.9, "lifetime_ps": 13, "percent_of_heat": 2.8}, {"branch": 2, "at": "q = (0, 0, 1/7)", "equivalent_wavevectors": 2, "frequency_cm-1": 24, "speed_km_per_s": 2.6, "lifetime_ps": 27, "percent_of_heat": 2.5}], "heat_capacity_weighted_anharmonic_linewidth_percent_of_frequency": 2.8, "cubic_forces_at_classical_thermal_displacements_percent_of_harmonic": 16, "four_phonon_percent_of_heat_carrying_phonons_scattering": 8, "tunnelling_percent_of_conductivity": 19}, "structure": {"cell": {"a": 5.414, "b": 13.59, "c": 5.91, "beta": 111.95}, "sites": [["Pb", "2e", 0.3234, 0.25, 0.149], ["Fe", "2a", 0, 0, 0], ["Ge", "2d", 0.5, 0, 0.5], ["Ge", "4f", 0.0023, 0.629, 0.4639], ["O", "2e", 0.0735, 0.25, 0.4739], ["O", "2e", 0.6834, 0.25, 0.9559], ["O", "4f", 0.1387, 0.1129, 0.8514], ["O", "4f", 0.1596, 0.0616, 0.3749], ["O", "4f", 0.3469, 0.6111, 0.5999], ["O", "4f", 0.3965, 0.5565, 0.1893], ["H", "4f", 0.3457, 0.6906, 0.1447], ["H", "4f", 0.4552, 0.0601, 0.867]], "relaxed_in": "r²SCAN+U (U = 2.5 eV on Fe)", "starting_structure": "a measured one from the Crystallography Open Database"}, "ground_state": {"method": "r²SCAN+U", "program": "dft", "energy_above_hull_meV_per_atom": 0, "magnetic_order": "antiferromagnetic"}, "notes_on_the_results": {"notes": ["The isotopes' scattering is by Tamura's formula, with each atom's density of modes from our own sum over 8,771 wavevectors, in place of phono3py's widths.", "The four-phonon rates are our own sum of the golden rule. Beside the quartic constants, their amplitude has the cubic ones in second order, which cancel much of the quartic term where stiff bonds swing.", "Resonances, which the three-phonon rates already count, are subtracted from the four-phonon ones, and a rate that then falls below zero is set to zero.", "The direction of the lowest principal value lies 5° from the normal to a and b.", "The mean conductivity may not be converged, since in the relaxation-time approximation it changes by 11% between a coarser mesh of phonons and this one.", "The conductivity along b may not be converged, since the mesh of phonons has no more wavevectors along b than the coarser one that checks it.", "The value along c is rough, since in the relaxation-time approximation it changes by 21% between a coarser mesh of phonons and this one.", "The conductivity would be 8% higher without four-phonon scattering, and unchanged in the relaxation-time approximation.", "Our own correction for the longest sound waves, which phono3py's mesh samples poorly, gives 16% of the conductivity.", "The grains' walls are taken to scatter every phonon. The conductivity in grains includes 0.46 W/(m K) of tunnelling, which was calculated again with the walls' scattering added to the modes' widths. The values by axis within one grain include tunnelling.", "Tunnelling isn't calculated again for the mean values without four-phonon scattering and with one isotope of each element, but is held at 0.46 W/(m K).", "By the fitted force constants, the lowest optical mode at Γ is 54 cm⁻¹, moving the atoms mostly along a, with 96% of its kinetic energy on Pb; and the lowest mode of the waves that double the cell, at q = (0, 1/2, 0), is 34 cm⁻¹, moving the atoms mostly along c, with 39% of its kinetic energy on Pb, 30% on Ge (19% on Ge2 and 11% on Ge1) and 23% on O. Under 40 cm⁻¹ the fit can be off by tens of cm⁻¹, and can hide a weak instability. A mode can be low because its atoms are heavy, so these shares needn't show which atom is held most loosely.", "A separate calculation of its harmonic spectrum, by frozen waves, found no imaginary mode at its own wavevectors.", "The remaining notes are on the crystal's structure and ground state.", "The ground state's band edges weren't searched for again with spin–orbit coupling, so its gap with that may be too wide."]}, "run_times": {"this_property": ["Drawing of randomly displaced supercells: 9 s on 4 vCPUs (AMD EPYC).", "r²SCAN+U single point, 40 runs (spin-polarised): from 57 s (228 atoms, 1 k-point) to 9.6 min (380 atoms, 2 k-points) on 16 vCPUs (Intel Xeon), summing to 2.7 h.", "PBEsol+U single point, 3 runs (76 atoms, spin-polarised): from 18 s (12 k-points) to 41 s (63 k-points) on 16 vCPUs (Intel Xeon), summing to 83 s.", "PBEsol+U search for the lowest filling of the orbitals (76 atoms, 4 k-points, spin-polarised, light settings): 2.5 min on 16 vCPUs (Intel Xeon).", "PBEsol+U relaxation (76 atoms, 12 k-points, spin-polarised, 9 steps): 52 s on 16 vCPUs (Intel Xeon).", "PBEsol+U single point with band energies, 2 runs (76 atoms, 63 k-points, spin-polarised): 75 s (bands at 17 k-points) and 77 s (bands at 29 k-points) on 16 vCPUs (Intel Xeon).", "PBEsol+U DFPT permittivity and Born charges with their ground state (76 atoms, 20 k-points, further k-points of its own for the field's response, spin-polarised): 12 min on 16 vCPUs (Intel Xeon).", "phono3py and our own script, phonon Boltzmann transport with three-phonon scattering and randomly sampled four-phonon processes, after a fit of force constants to given forces (38 atoms, 147 three-phonon q-points): 48 min on 16 vCPUs (AMD EPYC).", "Together these used 61 vCPU-hours."]}}